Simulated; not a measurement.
{"formula": "HoCoSi", "space_group": "Pnma", "property": "electric field gradients and quadrupole couplings", "method": {"name": "r²SCAN", "program": "our DFT code", "known_error": "In our tests on 74 crystals, none a known magnet or with a U, 83 quadrupole couplings lay typically 10% from the measured ones, but small ones can be far off, and in four salts with nearly degenerate d orbitals Fe's Mössbauer splittings were mostly 1.6 to 3 times too large."}, "notes": ["The gradients are for atoms at rest. Vzz is the tensor's principal value of largest size. A coupling is the size of eQVzz/h, for the isotope's tabulated quadrupole moment Q (Stone, IAEA, INDC(NDS)-0833, 2021).", "The gradients are those of the magnetic state, whose order, uneven filling of the orbitals or slight distortion can give a site a gradient or an asymmetry that the structure's symmetry forbids. Where it makes a site's atoms differ, the largest is given. An NQR line leaves out the hyperfine field of that order, which would split it.", "In our tests on five metals of lanthanides with 4f in the core, each relaxed in both codes, our DFT code's and VASP's gradients at atoms other than the lanthanide and Pt differed by up to a quarter, and small ones and their asymmetries by more.", "Any hyperfine field from the 4f moments of Ho is left out.", "The remaining notes are on the crystal's structure and ground state.", "A real form can lie above another if it is made at high pressure or temperature. DFT can also misrank two forms, as r²SCAN puts rutile above anatase, and hcp Co above bcc.", "Ho is calculated as trivalent, with its 4f electrons held in the core, so their moment and levels are left out. Its PAW file is pslibrary's, regenerated with an added f projector that was set by agreement with VASP.", "r²SCAN puts the magnetic metals Cr, Fe and Co too low in energy beside many of their compounds, so one that has been made can seem unstable, most of all where that element is among its competing phases.", "r²SCAN can give a metal moments that are too large, or that the real one lacks, and can choose the wrong order."], "caution": "Some of these results are doubtful; see the notes after them.", "structure": {"cell": {"a": 6.864, "b": 4.19, "c": 6.825}, "sites": [["Ho", "4c", 0.021, 0.25, 0.1912], ["Co", "4c", 0.3491, 0.25, 0.9317], ["Si", "4c", 0.1943, 0.25, 0.6054]], "relaxed_in": "r²SCAN", "starting_structure": "a calculated one from the Materials Project"}, "values": {"sites": {"Ho": {"Vzz_1e21_V_per_m2": null}, "Co": {"Vzz_1e21_V_per_m2": 4.84, "asymmetry": 0.95, "Vzz_axis": "at 19° to its shortest bond (to Si)", "isotope": "59Co", "quadrupole_coupling_size_MHz": 49.2, "highest_NQR_line_MHz": 9.52}, "Si": {"Vzz_1e21_V_per_m2": 1.55, "asymmetry": 0.35}}}, "ground_state": {"method": "r²SCAN", "program": "our DFT code", "energy_above_hull_meV_per_atom": 34, "magnetic_order_without_4f_moments": "antiferromagnetic"}, "notes_on_the_results": {"notes": ["In 10²¹ V/m², Vzz comes out as +11.1 (asymmetry 0.73) at Ho. That isn't given as a value, since the 4f electrons are frozen as a round shell, which leaves out their own gradient.", "By Löwdin's projections, Co's d orbitals hold 7.90 electrons, and dxy + dx²−y² − (dxz + dyz)/2 − dz² is +0.12, with z along the axis of Vzz. These counts move charge from anions to cations, so they compare only between sites with like neighbours, and to about 0.03 electron. A positive imbalance makes Vzz more positive, but uneven p orbitals, which aren't counted, often outweigh it.", "At Si, a coarser mesh of k-points may change the gradient by up to a quarter, or by 0.04 × 10²¹ V/m² where it is small.", "Where the asymmetry is near 1, Vzz's sign and axis say little.", "The remaining notes are on the crystal's structure and ground state.", "The crystal lies 34 meV per atom above another structure of this formula, one built by analogy with a form of HoFeSi, in space group P4/nmm."]}, "run_times": {"this_property": ["Our DFT code, r²SCAN single point with electric field gradients, 2 runs (12 atoms, spin-polarised): 50 s (450 k-points) and 1.8 min (980 k-points) on 16 vCPUs (AMD EPYC).", "Our DFT code, r²SCAN single point (12 atoms, 450 k-points, spin-polarised): 46 s on 16 vCPUs (AMD EPYC).", "Together these used 54 vCPU-minutes."]}}